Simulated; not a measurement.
{"formula": "BaSr2MgSi2O8", "space_group": "P-3m1", "property": "band gap", "method": {"name": "HSE06, without phonons or spin–orbit coupling, but for the values that name the coupling", "program": "dft"}, "structure": {"cell": {"a": 5.495, "c": 7.02}, "sites": [["Ba", "1a", 0, 0, 0], ["Sr", "2d", "1/3", "2/3", 0.338], ["Mg", "1b", 0, 0, 0.5], ["Si", "2d", "1/3", "2/3", 0.7706], ["O", "2d", "1/3", "2/3", 0.9987], ["O", "6i", 0.175, 0.825, 0.6773]], "relaxed_in": "r²SCAN", "starting_structure": "a calculated one from the Materials Project"}, "values": {"band_gap_eV": 6.66, "gap_type": "indirect", "valence_top_at": "K", "conduction_bottom_at": "Γ", "least_direct_gap_eV": 6.84, "least_direct_gap_at": "Γ", "band_gap_with_spin_orbit_eV": 6.66}, "ground_state": {"method": "r²SCAN", "program": "dft", "energy_above_hull_meV_per_atom": 0, "band_gap_eV": 5.76, "magnetic_order": "none"}, "notes_on_the_results": {"notes": ["Spin–orbit coupling doesn't change the gap in r²SCAN on this structure, and so is taken not to change HSE06's."], "on_the_method": {"known_error": "In our tests on 19 crystals other than halides to which it gave over 6 eV, HSE06 missed the measured gap, mostly an edge of absorption, by 0.65 eV on average, and was usually too narrow."}}, "run_times": {"this_property": ["HSE06 single point (14 atoms, 36 k-points): 10 s on 16 vCPUs (AMD EPYC).", "r²SCAN+SOC single point with band energies (14 atoms, 72 k-points, with a search for the band edges): 84 s on 16 vCPUs (Intel Xeon).", "Together these used 25 vCPU-minutes.", "Of these, the runs added for a study of the band edges with spin–orbit coupling used 22 vCPU-minutes."]}}